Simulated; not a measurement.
{"formula": "Ga2O3", "space_group": "C2/m", "property": "core-level binding energy in X-ray photoemission", "of": {"line": "O 1s"}, "method": {"name": "HSE06 without the valence electrons' spin–orbit coupling, with a core electron taken out of one atom in a supercell of 60 atoms, and the valence electrons relaxed (ΔSCF)", "program": "dft", "known_error": "In our tests without moments, this calculation in HSE06 missed 25 measured lines of B to Ti by 0.45 eV on average, mostly on the low side."}, "notes": ["The hole leaves the supercell charged. The DFT code adds 0.63 eV for its periodic images, with the electrons' permittivity of 3.7 to 3.8 that it gives in r²SCAN.", "Counted from the valence band's top, an energy tells as much of that top as of the atom's charge, and a spectrum that is counted from the Fermi level would lie higher.", "The sites of O are numbered as the structure lists them, and a value without a site is the mean over its atoms.", "The energies are the calculation's own, with no measured line to set their scale. In the supercell, the DFT code's search for a lower state of the electrons was off. Satellites, vibrations and surfaces are left out.", "The remaining notes are on the crystal's structure and ground state.", "The gap in r²SCAN is typically 20 to 30% too narrow, by our tests."], "structure": {"cell": {"a": 12.255, "b": 3.039, "c": 5.808, "beta": 103.81}, "sites": [["Ga", "4i", 0.0905, 0, 0.2948], ["Ga", "4i", 0.3413, 0, 0.1855], ["O", "4i", 0.1642, 0, 0.6092], ["O", "4i", 0.1733, 0, 0.0635], ["O", "4i", 0.4963, 0, 0.7562]], "relaxed_in": "r²SCAN", "starting_structure": "a measured one from the Crystallography Open Database"}, "values": {"binding_energy_from_the_valence_band_top_eV": 527.08, "binding_energy_from_the_valence_band_top_by_site_eV": {"O1": 526.86, "O2": 527.17, "O3": 527.22}, "counted_from": "the valence band's top"}, "ground_state": {"method": "r²SCAN", "program": "dft", "energy_above_hull_meV_per_atom": 0, "magnetic_order": "none"}, "notes_on_the_results": {"notes": ["The same calculation in plain r²SCAN gives a mean of 528.62 eV. Part of that difference is the core's own, and alike in all of the element's crystals."]}, "run_times": {"this_property": ["HSE06 single point (10 atoms, 36 k-points): 7 s on 16 vCPUs (AMD EPYC).", "r²SCAN DFPT permittivity and Born charges with their ground state (10 atoms, 96 k-points, 96-point k-mesh for the density and further k-points of its own for the field's response): 14 s on 16 vCPUs (AMD EPYC).", "pydefect, image-charge correction: 2 s on 4 vCPUs (AMD EPYC).", "HSE06 ΔSCF core-level binding energy from a ground state and a spin-polarised core-hole run, 3 runs (60 atoms, 9 k-points): 12 to 13 min each on 16 vCPUs (AMD EPYC), summing to 38 min.", "r²SCAN single point (10 atoms, 54 k-points): 8 s on 4 vCPUs (AMD EPYC).", "r²SCAN ΔSCF core-level binding energy from a ground state and a spin-polarised core-hole run, 3 runs (60 atoms, 9 k-points): 48 to 52 s each on 16 vCPUs (AMD EPYC), summing to 2.5 min.", "Together these used 11 vCPU-hours."]}}